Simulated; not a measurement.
{"formula": "Cd2P2Se6", "space_group": "C2/m", "property": "relaxed structure and formation energy", "method": {"name": "r²SCAN+rVV10", "program": "dft", "known_error": "On layered crystals in our tests, it missed measured formation enthalpies by 0.08 eV per atom and volumes by 1.9% on average. Its competing phases and elements may have used any of our builds. Put on one zero, their energies agreed within 0.13 meV per atom in nine of ten, but about one magnetic run in fifty ended in another state."}, "notes": ["A learned potential took the relaxation's first steps, and DFT finished it. No distortion of lower symmetry was looked for, except any that an order of spins or orbitals brings, so the crystal may be unstable against one.", "The hull is built from a list of measured and predicted phases of these elements, in the same method. Most of those were relaxed by a learned potential and then loosely by DFT, which in a few left the potential's cell as it was.", "A label such as Se1 counts that element's sites, in the structure's order.", "The formation energy is relative to hcp Cd, black P (measured enthalpies usually start from red P or else from white P, which lies higher) and trigonal Se.", "The gap in r²SCAN+rVV10 is typically 20 to 30% too narrow, by our tests."], "structure": {"cell": {"a": 6.514, "b": 11.284, "c": 7.176, "beta": 107.17}, "sites": [["Cd", "4g", 0, 0.1677, 0], ["P", "4i", 0.4472, 0, 0.835], ["Se", "4i", 0.26, 0, 0.256], ["Se", "8j", 0.244, 0.3392, 0.2596]], "relaxed_in": "r²SCAN+rVV10", "before_relaxation": {"source": "a calculated one from the Alexandria database", "space_group": "C2/m", "cell": {"a": 6.614, "b": 11.451, "c": 7.736, "beta": 105.81}, "sites": [["Cd", "4g", 0, 0.167, 0], ["P", "4i", 0.4514, 0, 0.8466], ["Se", "4i", 0.256, 0, 0.2401], ["Se", "8j", 0.2364, 0.34, 0.2408]]}}, "values": {"formation_energy_eV_per_atom": -0.411, "energy_above_hull_meV_per_atom": 0, "cohesive_energy_eV_per_atom": 3.01, "band_gap_eV": 1.56, "gap_is_direct": false, "least_direct_gap_eV": 2.0, "density_g_per_cm3": 5.01, "volume_Å3_per_atom": 25.2, "magnetic_order": "none", "dimensions_of_bonding": 2, "is_polar": false, "nearest_neighbours_Å": {"P–Se": 2.19, "Cd–Se": 2.83}, "neighbours": {"Cd": "6 Se (4 at 2.83 and 2 at 2.84 Å) [CdSe₆ octahedron, angles 85 to 97°]", "P": "3 Se at 2.19 Å and 1 P at 2.26 Å", "Se1": "1 P at 2.19 Å and 2 Cd at 2.83 Å", "Se2": "1 P at 2.19 Å and 2 Cd at 2.83 and 2.84 Å"}, "shortest_distances_of_other_pairs_Å": {"Cd–Cd": 3.75}, "lowest_mixture_of_other_formulas": [{"formula": "CdSe", "space_group": "P6_3mc", "share_of_atoms": 0.4, "formation_energy_eV_per_atom": -0.726, "structure_is_from": "the Materials Project"}, {"formula": "P2Se3", "space_group": "P2_1/c", "share_of_atoms": 0.375, "formation_energy_eV_per_atom": -0.069, "structure_is_by_analogy": true}, {"formula": "P2Se7", "space_group": "P-1", "share_of_atoms": 0.225, "formation_energy_eV_per_atom": -0.041, "structure_is_by_analogy": true}], "energy_above_that_mixture_meV_per_atom": -86}, "measured": ["Measured on CdPSe3 (R-3): band gap 2.29 eV.", "Measured on Cd2P2Se6 (rhombohedral, R-3): band gap 2.28 eV.", "Measured on Cd2P2Se6 (rhombohedral, R-3): density 5.03 g/cm³ (experimental density).", "Measured on Cd2P2Se6 (rhombohedral, R-3): density 5.03 g/cm³ (experimental)."], "notes_on_the_results": {"notes": ["Through its 6 Se, Cd shares edges with 3 Cd, and corners with 6 P. Through its 3 Se, P shares corners with 6 Cd.", "The strongest bonds, judged by their lengths, form layers, and the shortest contact between those is Se–Se at 3.93 Å.", "Another structure of this formula, one from the Materials Project in space group R-3, lies 2 meV per atom below the crystal, which counts as a tie, and has nearly the same volume.", "No moments survive from a start with parallel spins.", "The band gap is indirect, from a point near k = (0.35, 1, −0.41) to Γ. The least direct gap lies at Γ. Here k is in the reciprocal axes of the conventional cell."]}, "run_times": {"relaxation_and_ground_state": ["The learned potential PET-MAD, first guess at the structure, which DFT may not use (10 atoms): 12 s on 4 vCPUs (AMD EPYC).", "r²SCAN+rVV10 single point (10 atoms, 40 k-points, spin-polarised): 39 s on 4 vCPUs (Intel Xeon).", "r²SCAN+rVV10 relaxation, 2 runs (10 atoms): 11 s (160 k-points, 2 steps) and 12 s (40 k-points, 8 steps) on 16 vCPUs (Intel Xeon).", "r²SCAN+rVV10 single point with band energies (10 atoms, 36 k-points, bands at 109 k-points): 19 s on 16 vCPUs (Intel Xeon).", "r²SCAN+rVV10 single point with band energies, 2 runs (10 atoms, 36 k-points): 19 s (bands at 31 k-points) and 23 s (bands at 20 k-points) on 4 vCPUs (Intel Xeon).", "Together these used 17 vCPU-minutes."]}}